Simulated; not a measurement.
{"formula": "BaAg4In6", "space_group": "P-6m2", "property": "Bader charges", "method": {"name": "r²SCAN, with Bader's analysis of the density", "program": "our DFT code", "known_error": "In our tests on over 100 crystals, our DFT code's and VASP's mean charges of an element differed by 0.01 e in the median, and by about 0.3 e at most, in perchlorates, where our DFT code's match a calculation with all the electrons."}, "notes": ["Sites are numbered by element in the order of the structure's list, and are given only where an element's atoms differ by 0.05 e or more.", "A Bader charge is not an oxidation state: in a salt it's usually smaller, and in an alloy it also counts how the atoms share the space.", "Our own script averages the atoms' charges, and gives any maximum of the density on a bond between two like atoms of a non-metal or metalloid to those atoms.", "Electrons between the atoms, as in an electride, count as an atom's unless the density has a maximum there."], "structure": {"cell": {"a": 8.06, "c": 4.681}, "sites": [["Ba", "1a", 0, 0, 0], ["Ag", "1c", "1/3", "2/3", 0], ["Ag", "3k", 0.7899, 0.2101, 0.5], ["In", "3j", 0.5362, 0.4638, 0], ["In", "3k", 0.2006, 0.7994, 0.5]], "relaxed_in": "r²SCAN", "starting_structure": "a calculated one from the Alexandria database"}, "values": {"mean_charges_e": {"Ba": 1.27, "Ag": -0.49, "In": 0.12}, "charges_of_unlike_sites_e": {"Ag1": -0.62, "Ag2": -0.45, "In1": 0.17, "In2": 0.07}, "mean_basin_volumes_Å3": {"Ba": 28.9, "Ag": 22.4, "In": 24.1}}, "ground_state": {"method": "r²SCAN", "program": "our DFT code", "energy_above_hull_meV_per_atom": 21, "magnetic_order": "none"}, "run_times": {"this_property": ["Our DFT code, r²SCAN single point with Bader charges (11 atoms, 396 k-points): 45 s on 4 vCPUs (AMD EPYC)."]}}